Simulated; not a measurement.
{"formula": "C14H4S12", "space_group": "P-1", "property": "effective masses", "method": {"name": "r²SCAN+rVV10 without spin–orbit coupling or phonons, as the bare bands' conductivity masses, averaged over each edge's carriers at 300 K", "program": "The DFT code and BoltzTraP2 26.3.1", "known_error": "We have no test on crystals of molecules or on bands as narrow as its electrons', whose masses depend strongly on the functional, and whose real carriers often hop as small polarons."}, "notes": ["A carrier's mass is the harmonic mean over directions.", "The distance to the next band is the least at one k-point, among the states within 0.1 eV of the edge.", "Coordinates of k are in the reciprocal axes of the conventional cell."], "caution": "Some of these results are doubtful; see the notes after them.", "structure": {"cell": {"a": 6.149, "b": 6.371, "c": 12.144, "alpha": 97.68, "beta": 103.71, "gamma": 97.61}, "sites": [["C", "2i", 0.0014, 0.0953, 0.4818], ["C", "2i", 0.228, 0.494, 0.9727], ["C", "2i", 0.2323, 0.3061, 1.0085], ["C", "2i", 0.2626, 0.9016, 0.3839], ["C", "2i", 0.3161, 0.3267, 0.7765], ["C", "2i", 0.3208, 0.1359, 0.8125], ["C", "2i", 0.4014, 0.8481, 0.3173], ["H", "2i", 0.2707, 0.2948, 0.0991], ["H", "2i", 0.2614, 0.6449, 0.0321], ["S", "2i", 0.1597, 0.7268, 0.4682], ["S", "2i", 0.166, 0.1507, 0.3875], ["S", "2i", 0.1682, 0.5193, 0.8264], ["S", "2i", 0.1818, 0.059, 0.9146], ["S", "2i", 0.4878, 0.0195, 0.2279], ["S", "2i", 0.4966, 0.5998, 0.3059]], "relaxed_in": "r²SCAN+rVV10", "starting_structure": "a measured one from the Crystallography Open Database"}, "values": {"electron_mass_mₑ": 3.1, "electron_masses_by_direction_mₑ": {"at 17° from b": 1.5, "at 28° from a": 4.1, "at 14° from the normal to the ab plane": 17}, "electron_density_of_states_mass_mₑ": 3.5, "effective_density_of_conduction_states_at_300_K_per_cm3": 1.7e+20, "conduction_bottom_at": "zone-boundary point k = (0, 0.5, −0.5)", "distance_to_the_next_conduction_band_eV": 0.24, "hole_mass_mₑ": 2.1, "hole_masses_by_direction_mₑ": {"at 7° from a": 0.92, "at 7° from the normal to the ab plane": 4.1, "at 13° from b": 11}, "hole_density_of_states_mass_mₑ": 4.6, "effective_density_of_valence_states_at_300_K_per_cm3": 2.4e+20, "valence_top_at": "near k = (0.01, 0.11, 0.17)", "distance_to_the_next_valence_band_eV": 0.63}, "ground_state": {"method": "r²SCAN+rVV10", "program": "dft", "energy_above_hull_meV_per_atom": 365, "magnetic_order": "none"}, "notes_on_the_results": {"notes": ["The gap of these bands, 1.17 eV, is well under HSE06's with spin–orbit coupling, 1.98, so their edges may be other states than the real ones, or have other shapes.", "The remaining notes are on the crystal's structure and ground state.", "In our tests on crystals of molecules, so narrow a gap in r²SCAN+rVV10 was typically 25 to 40% narrower than HSE06's, which may itself be too narrow."]}, "run_times": {"this_property": ["r²SCAN+rVV10 single point with band energies, 6 runs (30 atoms, 24 k-points): from 6 s (bands at 1 k-point) to 31 s (bands at 320 k-points) on 16 vCPUs (AMD EPYC), summing to 2.0 min.", "BoltzTraP2, band interpolation and Boltzmann transport (30 atoms, 4 bands, 593 irreducible k-points): 7 s on 4 vCPUs (AMD EPYC).", "Together these used 33 vCPU-minutes."]}}